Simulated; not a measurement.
{"formula": "Ti4V3Mn5", "space_group": "Amm2", "property": "orbital make-up of the electronic states", "method": {"name": "r²SCAN, with Löwdin's projections of the states", "program": "our DFT code", "known_error": "In our tests on 61 crystals, our DFT code and VASP agreed within 0.05 eV on a centre and 1 point on a share nine times in ten, but another choice of orbitals often changes a share by 10 to 60% of itself, and typically moves a centre by 0.1 eV, or by 0.3 for an early metal's d and 0.7 for a metal's p."}, "notes": ["Our DFT code projects the states on free atoms' orbitals, made orthogonal by Löwdin's method, and our own script averages over energy, so counts and shares are approximate.", "A shell's centre is the mean energy of the middle 80% of its filled states, over all its element's atoms, and its marks are the means around their 10% and 90% points. Its count includes its share of the bonds, so a formally empty shell has one too.", "Energies are from the Fermi level, and states are counted down to −12 eV, or −17 for Ti 3d and V 3d. A shell may have gaps between its marks, so its centre is a mean and needn't be a level. Weight in a distant band can pull a mark far out, and the centre too.", "Densities of states are of both spins, and are converged to about 5%, except beside narrow peaks and in dips. Those at the Fermi level are averaged over about 0.1 eV, so beside a steep edge they take in its tail.", "The rest of the states lies in shells that aren't named, such as most elements' outer s, or in no orbital, as between the atoms. Most metals' empty p shells aren't projected on, so their neighbours' counts and shares take in part of that weight.", "The remaining notes are on the crystal's structure and ground state.", "r²SCAN can give a metal moments that are too large, or that the real one lacks, and can choose the wrong order."], "structure": {"cell": {"a": 7.693, "b": 5.115, "c": 8.643}, "sites": [["Ti", "4c", 0.1922, 0, 0], ["Ti", "4c", 0.3173, 0, 0.3319], ["V", "2a", 0, 0, 0.494], ["V", "4c", 0.257, 0, 0.6683], ["Mn", "2b", 0.5, 0, 0.8374], ["Mn", "4d", 0, 0.2454, 0.2512], ["Mn", "4e", 0.5, 0.2425, 0.0796]], "relaxed_in": "r²SCAN", "starting_structure": "a calculated one from the Materials Project"}, "values": {"filled_shells": {"Ti 3d": {"electrons_per_atom": 2.9, "centre_eV": -1.53, "lower_mark_eV": -3.4, "upper_mark_eV": -0.5}, "V 3d": {"electrons_per_atom": 4.0, "centre_eV": -1.81, "lower_mark_eV": -3.4, "upper_mark_eV": -0.6}, "Mn 3d": {"electrons_per_atom": 5.8, "centre_eV": -2.19, "lower_mark_eV": -3.6, "upper_mark_eV": -0.8}}, "states_at_the_fermi_level_per_eV_per_atom": 0.48, "mean_states_per_eV_per_atom_in_ranges_from_the_fermi_level": {"−1.5 to 0 eV": 1.33, "−0.3 to 0 eV": 0.56, "0 to 0.3 eV": 0.64, "0 to 1.5 eV": 1.12}, "shares_at_the_fermi_level_percent": {"Mn 3d": 34, "Ti 3d": 27, "V 3d": 22, "the rest": 16}, "states_at_the_fermi_level_per_eV_per_atom_of_its_element": {"Ti 3d": 0.4, "V 3d": 0.43, "Mn 3d": 0.4}}, "ground_state": {"method": "r²SCAN", "program": "our DFT code", "energy_above_hull_meV_per_atom": 24, "magnetic_order": "ferrimagnetic"}, "notes_on_the_results": {"notes": ["Within 1.5 eV of the Fermi level the density of states, per eV and atom and averaged over about 0.1 eV, is highest (1.94) at −1.10 eV. Within 1.5 eV of the Fermi level it is lowest (0.48) at the Fermi level."]}, "run_times": {"this_property": ["Our DFT code, r²SCAN single point with density of states (12 atoms, 320 k-points, 2,025-point k-mesh for the density of states, spin-polarised): 2.3 min on 16 vCPUs (AMD EPYC)."]}}